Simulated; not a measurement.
{"formula": "Zn2MnO4", "space_group": "P4_322", "property": "band gap", "method": {"name": "HSE06, without phonons or spin–orbit coupling", "program": "dft", "known_error": "In our tests on 44 magnetic insulators of 3d metals, HSE06 missed the measured gap, mostly an edge of absorption, by 0.7 eV on average, and was usually too wide."}, "notes": ["Whether the gap is direct is judged in the zone of the magnetic cell, which is twice as large as the crystal's primitive cell and folds its bands.", "Excitations within a partly filled d shell can absorb light far below this gap.", "The remaining notes are on the crystal's structure and ground state.", "r²SCAN+U can choose the wrong magnetic order, or give one to a crystal that really has none."], "values": {"band_gap_eV": 3.29, "gap_type": "indirect", "least_direct_gap_eV": 3.35, "sizes_of_the_largest_moments_within_atomic_spheres_μB": {"Mn": 2.65}}, "structure": {"cell": {"a": 5.926, "c": 8.234}, "sites": [["Zn", "4a", 0, 0.2451, 0], ["Zn", "4c", 0.25, 0.25, 0.625], ["Mn", "4b", 0.5, 0.2523, 0], ["O", "8d", 0.0318, 0.271, 0.2522], ["O", "8d", 0.2686, 0.4833, 0.0185]], "relaxed_in": "r²SCAN+U (U = 1.7 eV on Mn)", "starting_structure": "a guess, made by putting other elements into another crystal's structure, and relaxing or resizing it with learned potentials"}, "ground_state": {"method": "r²SCAN+U", "program": "dft", "energy_above_hull_meV_per_atom": 0, "band_gap_eV": 1.95, "magnetic_order": "antiferromagnetic"}, "run_times": {"this_property": ["HSE06 single point with band energies (56 atoms, 8 k-points, bands at 4 k-points, spin-polarised): 84 s on 32 vCPUs (AMD EPYC)."]}}